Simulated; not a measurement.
{"formula": "MoP", "space_group": "I4_1md", "property": "surface energy and work function", "of": {"face": "(0 0 1)", "terminations": ["P, with Mo at 0.92 Å beneath it as cut", "Mo, with P at 0.92 Å beneath it as cut"]}, "method": {"name": "r²SCAN on a slab", "program": "dft", "known_error": "In our r²SCAN tests, work functions were 0.2 eV too low on average and up to 0.7 (37 faces of 16 crystals), and five elements' mean surface energies within 21% of measurement; compounds' are untested."}, "notes": ["The surface stress is rough: in our test on one face of a metal, it went from 0.8 to 1.9 N/m with the mesh and the thickness.", "The cut breaks 19.4 Mo–Mo (3.23 Å) and 19.4 Mo–P (2.47 Å) bonds per nm², for the two new faces together.", "The slab's two sides differ, so its energy and stress are their means, and any pair of numbers is in the order of the terminations.", "The slab is bare and stoichiometric. A learned potential (PET-OMat) chose its cut and starting positions, from which r²SCAN relaxed it, with its middle held. A reconstruction may have been missed, and no other thickness was tried."], "structure": {"cell": {"a": 3.211, "c": 11.209}, "sites": [["Mo", "4a", 0, 0, 0], ["P", "4a", 0, 0, 0.4178]], "relaxed_in": "r²SCAN", "starting_structure": "a calculated one from the Alexandria database", "slab": {"atoms": 12, "thickness_A": 16.8, "surface_cell": {"a": 3.21, "b": 3.21, "gamma": 90.0}}}, "values": {"mean_surface_energy_J_per_m2": 2.0, "work_function_eV": [5.37, 4.3], "mean_tensile_surface_stress_averaged_over_directions_N_per_m": -0.7, "outer_atoms_move_out_from_slab_middle_A": [{"P": 0.06}, {"Mo": -0.34}]}, "ground_state": {"method": "r²SCAN", "program": "dft", "energy_above_hull_meV_per_atom": 46, "magnetic_order": "none"}, "notes_on_the_results": {"notes": ["The remaining notes are on the crystal's structure and ground state.", "The crystal lies 46 meV per atom above another structure of this formula, a measured one (COD 1539074) in space group P-6m2."]}, "run_times": {"this_property": ["The learned potential PET-OMat, first guess at the structure, which DFT may not use (4 atoms): 11 s on 4 vCPUs (AMD EPYC).", "The learned potential PET-OMat, screening and relaxations of candidate slabs, 4 runs (at most 112 atoms): from 22 s (1 face) to 2.0 min (12 faces) on 16 vCPUs, summing to 3.7 min.", "r²SCAN relaxation in a fixed cell, 4 runs (cell with vacuum): from 15 s (12 atoms, 144 k-points, 5 steps) to 88 s (40 atoms, 36 k-points, 7 steps) on 16 vCPUs (AMD EPYC), summing to 3.1 min.", "r²SCAN single point, 5 runs: from 15 s (12 atoms, 289 k-points, cell with vacuum) to 70 s (40 atoms, 81 k-points, cell with vacuum) on 16 vCPUs (AMD EPYC), summing to 3.3 min.", "r²SCAN single point, 3 runs (4 atoms): from 37 s (3,468 k-points) to 68 s (3,672 k-points) on 4 vCPUs (AMD EPYC), summing to 2.9 min.", "Together these used 2.9 vCPU-hours.", "These runs were for 4 cuts of its faces together."]}}